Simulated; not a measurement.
{"formula": "C18H15NO3", "space_group": "P-1", "property": "orbital make-up of the electronic states", "method": {"name": "r²SCAN+rVV10, with Löwdin's projections of the states", "program": "our DFT code", "known_error": "In our tests on 61 crystals, our DFT code and VASP agreed within 0.05 eV on a centre and 1 point on a share nine times in ten, but another choice of orbitals often changes a share by 10 to 60% of itself, and typically moves a centre by 0.1 eV, or by 0.3 for an early metal's d and 0.7 for a metal's p."}, "notes": ["Our DFT code projects the states on free atoms' orbitals, made orthogonal by Löwdin's method, and our own script averages over energy, so counts and shares are approximate.", "A shell's centre is the mean energy of the middle 80% of its filled states, over all its element's atoms, and its marks are the means around their 10% and 90% points. Its count includes its share of the bonds, so a formally empty shell has one too.", "Energies are from the valence-band top, and states are counted down to −12 eV. A shell may have gaps between its marks, so its centre is a mean and needn't be a level. Weight in a distant band can pull a mark far out, and the centre too.", "The shares of the highest filled and the lowest empty state are means over any states that are degenerate with them. Those within 0.3 eV can differ, since a flatter band nearby can outweigh that state.", "The rest of the states lies in shells that aren't named, such as most elements' outer s, or in no orbital, as between the atoms.", "The remaining notes are on the crystal's structure and ground state.", "In a crystal of molecules, the gap in r²SCAN+rVV10 was typically 35 to 45% narrower than by G₀W₀ in our tests."], "caution": "Some of these results are doubtful; see the notes after them.", "values": {"filled_shells": {"C 2p": {"electrons_per_atom": 2.7, "centre_eV": -4.71, "lower_mark_eV": -9.3, "upper_mark_eV": -1.2}, "H 1s": {"electrons_per_atom": 0.7, "centre_eV": -5.02, "lower_mark_eV": -10.4, "upper_mark_eV": -2.4}, "O 2p": {"electrons_per_atom": 4.5, "centre_eV": -3.67, "lower_mark_eV": -7.8, "upper_mark_eV": -0.3}, "N 2p": {"electrons_per_atom": 3.6, "centre_eV": -3.45, "lower_mark_eV": -9.1, "upper_mark_eV": -0.7}}, "shares_within_0.3_eV_of_the_valence_band_top_percent": {"O 2p": 49, "C 2p": 43, "N 2p": 4, "H 1s": 1, "the rest": 3}, "shares_within_0.3_eV_of_the_conduction_band_bottom_percent": {"C 2p": 73, "O 2p": 17, "N 2p": 4, "H 1s": 2, "the rest": 4}, "shares_of_the_highest_filled_state_percent": {"C 2p": 78, "O 2p": 18, "N 2p": 2, "H 1s": 1, "the rest": 1}, "shares_of_the_lowest_empty_state_percent": {"C 2p": 72, "O 2p": 18, "N 2p": 4, "H 1s": 2, "the rest": 4}}, "structure": {"cell": {"a": 6.954, "b": 10.618, "c": 10.543, "alpha": 60.77, "beta": 86.33, "gamma": 76.82}, "sites": [["C", "2i", 0.0045, 0.1581, 0.1776], ["C", "2i", 0.0424, 0.686, 0.701], ["C", "2i", 0.0447, 0.1814, 0.298], ["C", "2i", 0.1174, 0.7125, 0.9434], ["C", "2i", 0.1041, 0.2379, 0.5191], ["C", "2i", 0.1337, 0.2671, 0.6404], ["C", "2i", 0.1613, 0.7142, 0.0703], ["C", "2i", 0.1697, 0.0742, 0.4172], ["C", "2i", 0.1885, 0.582, 0.9358], ["C", "2i", 0.2036, 0.1019, 0.5282], ["C", "2i", 0.2676, 0.5885, 0.1868], ["C", "2i", 0.2961, 0.4549, 0.0526], ["C", "2i", 0.3342, 0.4589, 0.1776], ["C", "2i", 0.3439, 0.196, 0.713], ["C", "2i", 0.3405, 0.9897, 0.6532], ["C", "2i", 0.3563, 0.2174, 0.845], ["C", "2i", 0.387, 0.0297, 0.7644], ["C", "2i", 0.4955, 0.2672, 0.6051], ["H", "2i", 0.0284, 0.2184, 0.7223], ["H", "2i", 0.1077, 0.8171, 0.0732], ["H", "2i", 0.0965, 0.3863, 0.602], ["H", "2i", 0.2406, 0.9696, 0.4224], ["H", "2i", 0.2531, 0.1643, 0.9259], ["H", "2i", 0.2992, 0.5895, 0.2855], ["H", "2i", 0.2945, 0.9775, 0.8556], ["H", "2i", 0.3217, 0.3351, 0.8127], ["H", "2i", 0.3513, 0.3555, 0.0437], ["H", "2i", 0.3556, 0.781, 0.3422], ["H", "2i", 0.4182, 0.3594, 0.2678], ["H", "2i", 0.4619, 0.3864, 0.5663], ["H", "2i", 0.4971, 0.2508, 0.5104], ["H", "2i", 0.5056, 0.1681, 0.8967], ["H", "2i", 0.459, 0.0241, 0.1948], ["O", "2i", 0.0699, 0.0393, 0.1787], ["O", "2i", 0.1588, 0.5717, 0.8145], ["O", "2i", 0.4098, 0.8663, 0.6674], ["N", "2i", 0.0186, 0.6585, 0.5939]], "relaxed_in": "r²SCAN+rVV10", "starting_structure": "a measured one from the Crystallography Open Database"}, "ground_state": {"method": "r²SCAN+rVV10", "program": "our DFT code", "energy_above_hull_meV_per_atom": 179, "magnetic_order": "none"}, "notes_on_the_results": {"notes": ["What a shell has below the lowest energy that is counted, as in the 2s bands of N, O and F, is left out, so its count can be short. That limit may run through a band here, so the marks and centres of H 1s may depend on it.", "The remaining notes are on the crystal's structure and ground state.", "Its volume ends 7% smaller and its cell's a ends 7% shorter than in the measured structure from which it began. The calculation leaves out thermal and zero-point expansion."]}, "run_times": {"this_property": ["Our DFT code, r²SCAN+rVV10 single point with density of states (74 atoms, 36 k-points, 288-point k-mesh for the density of states): 2.0 min on 16 vCPUs (AMD EPYC)."]}}